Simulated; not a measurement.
{"formula": "ScPd2Sn", "space_group": "Fm-3m", "property": "phonon-limited electrical resistivity", "method": {"name": "Harmonic phonons and their coupling to the electrons by linear response in r²SCAN, without spin–orbit coupling, and then the Boltzmann equation, whose result our own script scales to the converged plasma energy", "program": "dft", "known_error": "In our tests it gave 0.35 to 1.6 times the measured resistivities of 37 compounds, and typically 0.85 times."}, "notes": ["The mesh of phonons stands for a supercell 14 Å wide. The electrons' smearing of 0.4 eV, with which the phonons were calculated, can hide a weak charge-density wave. For the sums over the Fermi surface, the phonons and their coupling were interpolated onto a much denser mesh.", "The wire is a square one along an edge of the cubic cell, whose walls scatter every electron diffusely. Wires in other directions may differ: in our two tests on cubic metals, they gave up to 7% more in NiAl, and about twice as much in ReO₃.", "In our tests on 20 superconductors, λ in r²SCAN was typically 1.5 times the value inferred from experiment."], "caution": "Some of these results are doubtful; see the notes after them.", "structure": {"cell": {"a": 6.539}, "sites": [["Sc", "4a", 0, 0, 0], ["Pd", "8c", 0.25, 0.25, 0.25], ["Sn", "4b", 0.5, 0.5, 0.5]], "relaxed_in": "r²SCAN", "starting_structure": "a measured one from the Crystallography Open Database"}, "values": {"resistivity_300K_microohm_cm": 47, "resistivity_rise_300K_percent_per_K": 0.34, "resistivity_77K_microohm_cm": 11, "resistivity_of_8nm_wire_along_best_of_three_axes_300K_microohm_cm": 63, "current_weighted_mean_free_path_300K_nm": 3.7, "drude_lifetime_300K_fs": 5.1, "electronic_thermal_conductivity_by_wiedemann_franz_300K_W_per_m_K": 16, "plasma_energy_eV": 4.5, "root_mean_square_fermi_speed_1e6_m_per_s": 0.57, "states_of_both_spins_at_fermi_level_per_eV_per_atom": 0.43, "electron_phonon_coupling_lambda": 0.75, "transport_electron_phonon_coupling": 0.91, "phonon_energy_below_which_half_of_the_transport_coupling_lies_meV": 6.9, "phonon_energy_below_which_half_of_the_resistivity_at_77K_lies_meV": 6.6}, "measured": ["The measured resistivity is 86.38 μΩ cm, at 300 K, by the van der Pauw method, on a slice of an ingot (Johnson, thesis, 1984).", "A measured resistivity includes scattering by defects, and in a magnet by spins.", "Measured: electron–phonon coupling constant 0.52 (polycrystal, by McMillan's formula, inverted McMillan formula from Tc and the Debye temperature)."], "ground_state": {"method": "r²SCAN", "program": "dft", "energy_above_hull_meV_per_atom": 0, "magnetic_order": "none"}, "notes_on_the_results": {"notes": ["In μΩ cm, the resistivity is 1207 times the transport coupling, λ_tr, over the square of the plasma energy in eV, times 0.99 for how fully 300 K excites the phonons, and times 0.88 for the rest: the current favours the states that scatter least, and the bands change within kT of the Fermi level. The rise with temperature and the value at 77 K are by Ziman's formula, which at 77 K lay 10 to 80% above the full Boltzmann equation in our tests.", "The mean free path isn't scaled to the converged plasma energy, and its convergence with the mesh for the Fermi surface wasn't checked. With an eighth of the points on the mesh for the Fermi surface, the resistivity comes out 2% lower, and the wire's differs by 1%. The full mesh's density of states is within 3% of the converged one. The phonons' own mesh wasn't refined. The phonons were calculated directly at none of the wavevectors that would double the primitive cell, so an instability there could be missed."]}, "run_times": {"this_property": ["r²SCAN single point (4 atoms, 5×5×5 k-mesh): 4 s on 4 vCPUs (Intel Xeon).", "r²SCAN relaxation, 2 runs (4 atoms): 13 s (15×15×15 k-mesh, 2 steps) and 14 s (8×8×8 k-mesh, 3 steps) on 4 vCPUs (Intel Xeon).", "r²SCAN DFPT electron–phonon coupling with its ground state, Boltzmann resistivity and Eliashberg equations (4 atoms, 9×9×9 k-mesh, 3×3×3 q-mesh, 22×22×22 fine k- and q-mesh): 4.6 min on 16 vCPUs (AMD EPYC).", "Together these used 75 vCPU-minutes."]}}